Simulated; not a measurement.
{"formula": "CuAl2", "space_group": "I4/mcm", "property": "thermal expansion", "method": {"name": "the quasi-harmonic approximation to first order (Grüneisen's relation), by finite displacements in r²SCAN", "program": "The DFT code for the forces and stresses, with our own scripts for the phonons and their sums", "known_error": "In our test of r²SCAN on 24 metals, mostly elements, the mean coefficient near 300 K was typically 10% from the measured one, and nine in ten were within 27%, while along an axis r²SCAN and PBEsol differed by up to 7 × 10⁻⁶/K in seven metals, and by 17 in a layered one."}, "notes": ["The phonons are frozen waves at 2 special wavevectors, in supercells of up to 12 atoms, with the crystal pulled and pushed by up to 0.8%.", "The modes and the stiffness are kept as at 0 K, so above 300 K a real crystal's coefficient usually rises further than these do.", "The full quasi-harmonic approximation, which lets the crystal soften as it swells, is no surer than the first order. Here it takes each frequency as a straight line in the strain, which raised its value by 1 to 8% in our test on seven cubic crystals.", "In our test, a finer set of wavevectors typically moved the Grüneisen parameter of a group of modes by under 0.1, but by up to 0.4, and its mean frequency by up to 6%.", "In a metal the axes are much less sure than their mean.", "Left out are defects, melting and other changes of phase, and any anharmonicity beyond the modes' shift with strain.", "The electrons are smeared by 0.25 eV, which weakens any anomaly that comes from the Fermi surface.", "A mean coefficient is over the directions, and at one temperature unless a range is named. The bulk moduli are Reuss's bound. Those at 0 and 300 K are the static lattice's at those temperatures' volumes, so they have only the softening that comes from swelling. The modes are grouped by frequency, and their Grüneisen parameters are weighted by heat capacity. Those, the thermal pressures and any compliances are at the volume of 0 K with zero-point motion, and the mean coefficient is the thermal pressure over three times the modulus there.", "The remaining notes are on the crystal's structure and ground state.", "A real form can lie above another if it is made at high pressure or temperature. DFT can also misrank two forms, as r²SCAN puts rutile above anatase, and hcp Co above bcc."], "caution": "Some of these results are doubtful; see the notes after them.", "structure": {"cell": {"a": 5.997, "c": 4.805}, "sites": [["Cu", "4a", 0, 0, 0.25], ["Al", "8h", 0.1593, 0.6593, 0]], "relaxed_in": "r²SCAN", "starting_structure": "a measured one from the Crystallography Open Database"}, "values": {"mean_linear_expansion_at_300_K_1e-6_per_K": 14.7, "expansion_by_axis_at_300_K_1e-6_per_K": {"a": 13.3, "b": 13.3, "c": 17.5}, "thermal_pressure_by_axis_at_300_K_MPa_per_K": {"a": 4.7, "b": 4.7, "c": 5.2}, "compliances_at_0_K_per_TPa": {"S11 + S12": 4.45, "S13": -1.48, "S33": 6.05}, "mean_linear_expansion_by_temperature_1e-6_per_K": {"100 K": 7.9, "200 K": 13.1, "300 K": 14.7, "400 K": 15.3, "500 K": 15.6, "700 K": 15.9, "1000 K": 16.1, "1300 K": null}, "mean_linear_expansion_from_300_to_1000_K_1e-6_per_K": 15.8, "fully_quasi_harmonic_expansion_at_300_K_1e-6_per_K": 15.9, "electrons_part_of_expansion_1e-6_per_K": 0.1, "mean_gruneisen_parameter_at_300_K": 1.86, "mean_frequency_by_third_of_the_modes_cm-1": {"lowest": 129, "middle": 213, "highest": 283}, "gruneisen_parameter_by_third_of_the_modes": {"lowest": 1.6, "middle": 2.0, "highest": 2.0}, "part_of_mean_expansion_by_third_of_the_modes_1e-6_per_K": {"lowest": 4.4, "middle": 5.2, "highest": 5.0}, "thermal_pressure_at_300_K_MPa_per_K": 4.9, "zero_point_swelling_percent_of_volume": 0.74, "volume_at_300_K_Å3_per_atom": 14.63, "density_at_300_K_g_per_cm3": 4.45, "static_bulk_modulus_GPa": 114, "bulk_modulus_at_0_K_GPa": 111, "bulk_modulus_at_300_K_GPa": 107, "heat_capacity_at_constant_pressure_at_300_K_J_per_K_mol_atoms": 23.6, "specific_heat_at_300_K_J_per_g_K": 0.602, "electrons_part_of_heat_capacity_J_per_K_mol_atoms": 0.2}, "measured": ["The measured bulk modulus is 117 ± 13 GPa, from an equation of state (quoted by Linnemann et al., arXiv:2407.17136, 2024).", "Measured: bulk modulus 113.4 GPa (4.2 K, ultrasonic pulse-echo).", "Measured: bulk modulus 117 GPa (powder, equation of state fit).", "Measured: density 4.27 g/cm³ (θ).", "Measured: density 4.35 g/cm³.", "Measured: density 4.357 g/cm³ (C16).", "Measured: heat capacity 73.56 J/(mol K) (290 to 373 K, mean over 17-100 C).", "Measured: heat capacity 73.56 J/(mol K), or 24.52 J/(K·mol of atoms) (290 to 373 K, mean over 17-100 C).", "Measured: linear thermal expansion coefficient 16.1 10⁻⁶/K.", "Measured: volume 14.96 Å³/atom (diffraction)."], "ground_state": {"method": "r²SCAN", "program": "dft", "energy_above_hull_meV_per_atom": 52, "magnetic_order": "none"}, "notes_on_the_results": {"notes": ["The wavevectors were chosen by the learned potentials PET-OMAD and PET-MAD, which give 19.1 and 14.1 × 10⁻⁶/K for the mean coefficient, on structures that the potentials relaxed and DFT didn't. In our tests such a set typically missed a denser one's mean coefficient by 1%, and one time in ten by 4%, and an axis by three times as much.", "By 1300 K its length along an axis has changed by over 1.7%, beyond which this first-order theory isn't trusted. At face value, and if the crystal stays solid, its mean coefficient is 16.2 × 10⁻⁶/K at 1300 K, which isn't counted as a result.", "No mode at these wavevectors has a negative Grüneisen parameter.", "In DFT the crystal passes our test of stability at the wavevectors that give these numbers, near the volume that zero-point motion gives it. It is stable throughout the zone in the learned potentials PET-OMAD, PET-MAD and PET-OMat, on structures that the potentials relaxed and DFT didn't.", "A separate calculation of its harmonic spectrum, by frozen waves, found no imaginary mode at its own wavevectors.", "The remaining notes are on the crystal's structure and ground state.", "The crystal lies 52 meV per atom above another structure of this formula, one from the Materials Project in space group Fm-3m."]}, "run_times": {"this_property": ["The learned potential PET-OMAD, relaxation, and quasi-harmonic phonons in supercells (6-atom unit cell): 79 s on 4 vCPUs (AMD EPYC).", "The learned potential PET-MAD, relaxation, and quasi-harmonic phonons in supercells (6-atom unit cell): 2.1 min on 4 vCPUs (AMD EPYC).", "The learned potential PET-OMat, relaxation, and quasi-harmonic phonons in supercells (6-atom unit cell): 80 s on 4 vCPUs (AMD EPYC).", "r²SCAN single point, 12 runs (6 atoms, 10×10×10 k-mesh): 4 to 7 s each on 4 vCPUs (AMD EPYC), summing to 70 s.", "r²SCAN single point, 32 runs (12 atoms, 168 k-points): 7 to 28 s each on 16 vCPUs, summing to 7.0 min.", "Together these used 2.3 vCPU-hours."]}}